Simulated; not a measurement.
{"formula": "Nb2O5", "space_group": "C2/c", "property": "point defect", "of": {"defect": "Pr on Nb's site"}, "method": {"name": "r²SCAN supercell at one k-point, searched from several starting structures in PBEsol, corrected for its size, and set against HSE06's band edges, with the 4f electrons of Pr held in the core, as many as Pr³⁺ has", "program": "VASP 6.6.1, with our DFT code for the band edges and the permittivity, and pydefect 0.10.1 for the correction", "known_error": "This sort of defect wasn't checked systematically, but donors' levels deeper than 0.1 eV were 0.4 eV from measured ones on average, and anion vacancies' 0.6 eV; any level at which the 4f shell of Pr gains or loses an electron is missing, and so is any charge that needs one; formation energies were 0.5 eV off for Schottky and Frenkel pairs, nearly all in halides, and a like calculation of neutral oxygen vacancies was 0.8 eV off."}, "notes": ["Charges from +4 to −2 were calculated, in a supercell of 70 atoms whose images lie 9.7 Å apart. There, at one mean-value k-point, away from Γ, VASP relaxed 79 defect structures with PBEsol, and then, with r²SCAN, the best at each charge that the defect held. A relaxation stops, often at its first step in the second functional, once it is predicted to gain under 4 meV more in the first or 8 meV in the second, and that gain is counted. One that runs out of steps may have up to 50 meV left. The size correction (after Kumagai and Oba) uses a static permittivity of 17 to 58 by axis.", "The remaining notes are on the crystal's structure and ground state.", "In a wide-gap oxide of Ti, V, Nb, Ta, Mo or W, the gap in r²SCAN is typically 0 to 15% below the measured edge of absorption, by our tests."], "caution": "Some of these results are doubtful; see the notes after them.", "structure": {"cell": {"a": 12.795, "b": 4.893, "c": 5.579, "beta": 104.56}, "sites": [["Nb", "8f", 0.1403, 0.2423, 0.251], ["O", "4e", 0, 0.1058, 0.25], ["O", "8f", 0.1099, 0.4453, 0.9733], ["O", "8f", 0.2055, 0.07, 0.6281]], "relaxed_in": "r²SCAN", "starting_structure": "a measured one from the Crystallography Open Database"}, "values": {"stable_charges": null, "transition_levels": null}, "ground_state": {"method": "r²SCAN", "program": "our DFT code", "energy_above_hull_meV_per_atom": 0, "magnetic_order": "none"}, "notes_on_the_results": {"notes": ["The band edges are HSE06's, by our DFT code, 4.1 eV apart. Aligned by the mean electrostatic potential, HSE06's valence-band top lies 0.70 eV below r²SCAN's, and its conduction-band bottom 0.35 eV above r²SCAN's, whose gap is 3.02 eV with the supercell's settings. Unless it is said below, a deep level stays put while those edges move, so its depth changes by that edge's shift.", "The defect's levels aren't settled, since at a charge of +1 a run didn't finish or didn't settle.", "The study goes on without counting those runs of the defect, so none of the numbers below is settled. As the Fermi level rises through the gap, the defect's charge goes from +4 to +2, then 0, then −2. (+4/+2) lies 0.82 eV above the valence-band top and 3.25 eV below the conduction-band bottom. It takes more than one electron at once (negative U), and there the charge +3 lies 0.88 eV higher. (+2/0) lies 1.50 eV above the valence-band top and 2.57 eV below the conduction-band bottom. It takes more than one electron at once, but there the charge +1 lies 0.01 eV higher, so near that a negative U isn't shown. (0/−2) lies 1.73 eV above the valence-band top and 2.34 eV below the conduction-band bottom. It takes more than one electron at once (negative U), and there the charge −1 lies 0.68 eV higher.", "At a charge of −2, it has 6 O at 2.20 to 2.47 Å, where Nb had 6 O at 1.80 to 2.22 Å. At a charge of 0, it has 6 O at 2.27 to 2.66 Å, where Nb had 6 O at 1.80 to 2.22 Å, and lies 0.5 Å off the site, and one O atom has moved 1.1 Å away from the defect's site. At a charge of +2, it has 5 O at 2.28 to 2.74 Å, where Nb had 6 O at 1.80 to 2.22 Å, and lies 0.5 Å off the site, and one O atom has moved 1.8 Å away from the defect's site. At a charge of +4, it has 5 O at 2.21 to 2.67 Å, where Nb had 6 O at 1.80 to 2.22 Å, and lies 0.4 Å off the site, and 2 O atoms have moved 1.4 to 1.6 Å off their sites.", "Formation energy, not settled: 3.03 eV with the Fermi level in mid-gap (−0.99 eV at the valence-band top and −1.04 eV at the conduction-band bottom), under the conditions of growth that favour the defect most, with chemical potentials, counted from the elements at 0 K, of −8.58 eV for Pr and −7.36 eV for Nb, in equilibrium with O₂ gas at 1000 K and 1 bar and solid PrNb₃O₉ from the Materials Project. Where the energy is below zero, the defect would form until it had moved the Fermi level.", "At a charge of +2 the defect can capture an electron from the conduction-band bottom, which frees 2.56 eV. Its luminescence isn't settled, since with the atoms held the charge of +1 didn't stay on the defect, so these numbers are only for information. The atoms then move, by 5.3 amu^½ Å in mass-weighted distance, and give 2.37 eV to phonons, so the emission peaks at 0.19 eV. Of that relaxation, 0.15 eV is the correction for the cell's size, mostly for the ions' polarisation beyond it. The motion and its forces are only those within the cell. By the forces that set off that motion, the phonons' mean energy is 8 meV, and so the Huang–Rhys factor is 285. That makes the band 0.33 eV wide at half its height in the cold, and 0.83 eV at 300 K. The two states' parabolas cross 0.00 eV up, which is the classical barrier to capture without light. Any error in HSE06's gap passes into these energies. This capture is at the level (+2/+1), 1.50 eV above the valence-band top and 2.56 eV below the conduction-band bottom. That isn't among the levels above, since the state at a charge of +1 misses being stable by 0.01 eV where it comes nearest. In that state, with one unpaired electron and 81% of the atoms' spin on two O, it has 6 O at 2.26 to 2.64 Å, where Nb had 6 O at 1.80 to 2.22 Å, and lies 0.4 Å off the site, and one O atom has moved 1.4 Å away from the defect's site.", "At a charge of +1 at least one starting structure didn't settle, or rearranged the whole cell, and is left out. The 4f electrons of Pr are held in the core, so any band edge, level or trapping that they would bring is left out.", "This Pr has no valence electron left to give once the defect's charge is −2, so at 0, +2 and +4 the further holes are on the host's atoms, some of which may have formed a new bond. Only the nearest neighbours are listed, so longer bonds may be left out."]}, "run_times": {"this_property": ["Our DFT code, r²SCAN single point (14 atoms, 60 k-points): 4 s on 4 vCPUs (AMD EPYC).", "Our DFT code, HSE06 single point with band energies (14 atoms, 36 k-points, bands at 7 k-points): 54 s on 16 vCPUs (AMD EPYC).", "Our DFT code, r²SCAN single point with band energies (14 atoms, 120 k-points, bands at 4 k-points): 5 s on 4 vCPUs (AMD EPYC).", "Our DFT code, r²SCAN DFPT Γ-point phonons, permittivity and Born charges with their ground state (14 atoms, 60 k-points, 60-point k-mesh for the density and further k-points of its own for the field's response): 16 s on 16 vCPUs (AMD EPYC).", "pydefect, finite-size charge corrections, 72 runs: 1 to 5 s each on 4 vCPUs, summing to 3.0 min.", "Its runs, timed or not, include those on the perfect crystal, and any on an element, but not those behind its hull of competing phases."]}}